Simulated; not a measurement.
{"formula": "TlHgCl3", "space_group": "Pnma", "property": "the band gap in LAK, TASK, mTASK or HLE17, semilocal stand-ins for a hybrid", "method": {"name": "a meta-GGA made for gaps, starting from the crystal as relaxed in r²SCAN+rVV10", "program": "VASP 6.6.1", "settings": {"functional": "LAK"}, "run_in": "LAK", "in_general": "Each meta-GGA is self-consistent on the ground state's structure and magnetic order, without spin–orbit coupling. Against measured gaps, our mean signed errors for s–p semiconductors and for insulators over 4.5 eV were: TASK +0.1 and −0.5 eV, mTASK +0.4 and +0.5, LAK −0.2 and −2.4, HLE17 −0.3 and −1.7, and r²SCAN −0.6 and −2.5. All were low for oxides with empty d shells, and TASK averaged −0.7 in oxides and fluorides. VASP gives the levels, and our own scripts find the band edges. Any check in GPAW calls Libxc through a wrapper of our own for LAK and HLE17, and makes some of its PAW files afresh."}, "structure": {"cell": {"a": 8.911, "b": 4.275, "c": 14.072}, "sites": [["Tl", "4c", 0.0601, 0.25, 0.1704], ["Hg", "4c", 0.3268, 0.25, 0.95], ["Cl", "4c", 0.2201, 0.25, 0.7909], ["Cl", "4c", 0.3441, 0.25, 0.5134], ["Cl", "4c", 0.4594, 0.25, 0.1044]], "relaxed_in": "r²SCAN+rVV10", "starting_structure": "a calculated one from the Materials Project"}, "values": {"band_gap_in_LAK_in_eV": 2.99, "excess_of_the_least_direct_gap_over_the_band_gap_in_LAK_in_eV": 0}, "notes_on_the_results": {"notes": ["Band gap in LAK, by VASP, on the structure that r²SCAN+rVV10 gave: 2.99 eV, direct, at the zone-boundary point k = (0, 0, 0.5). Here k is in the reciprocal axes of the conventional cell.", "Band gap in r²SCAN+rVV10 itself, by our DFT code in the ground state: 2.76 eV, direct, at the zone-boundary point k = (0, 0, 0.5)."]}, "run_times": {"this_calculation": ["VASP, LAK ground state and band-edge search (20 atoms, 16 k-points): 28 min on 16 vCPUs (AMD EPYC)."]}}